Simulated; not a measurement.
{"formula": "CaMgP2O7", "space_group": "P-1", "property": "relaxed structure and formation energy", "method": {"name": "r²SCAN", "program": "dft", "known_error": "On oxides and halides in our tests, it missed measured formation enthalpies by 0.07 eV per atom and volumes by 1% on average. Its competing phases and elements may have used any of our builds. Put on one zero, their energies agreed within 0.13 meV per atom in nine of ten, but about one magnetic run in fifty ended in another state."}, "notes": ["A learned potential took the relaxation's first steps, and DFT finished it. No distortion of lower symmetry was looked for, except any that an order of spins or orbitals brings, so the crystal may be unstable against one.", "The hull is built from a list of measured and predicted phases of these elements, in the same method. Most of those were relaxed by a learned potential and then loosely by DFT, which in a few left the potential's cell as it was.", "A label such as P1 counts that element's sites, in the structure's order.", "The formation energy is relative to fcc Ca, hcp Mg, black P (measured enthalpies usually start from red P or else from white P, which lies higher) and O₂ molecules.", "Our list of phases has no other structure of this formula, so none was compared.", "The gap in r²SCAN is typically 20 to 30% too narrow, by our tests."], "values": {"formation_energy_eV_per_atom": -2.888, "energy_above_hull_meV_per_atom": 0, "cohesive_energy_eV_per_atom": 5.66, "band_gap_eV": 6.1, "gap_is_direct": true, "least_direct_gap_eV": 6.1, "density_g_per_cm3": 3.14, "volume_Å3_per_atom": 11.47, "magnetic_order": "none", "dimensions_of_bonding": 3, "is_polar": false, "nearest_neighbours_Å": {"P–O": 1.5, "Mg–O": 2.07, "Ca–O": 2.28}, "neighbours": {"Ca": "7 O at 2.28 to 2.68 Å", "Mg": "6 O at 2.07 to 2.19 Å [MgO₆ octahedron, angles 79 to 98°]", "P1 and P2": "4 O at 1.50 to 1.61 Å", "O1, O6 and O7": "1 P at 1.52 to 1.53 Å, 1 Mg at 2.09 to 2.16 Å and 1 Ca at 2.38 to 2.54 Å", "O2": "1 P at 1.50 Å and 2 Ca at 2.28 and 2.33 Å", "O3": "2 P at 1.58 and 1.61 Å (135° apart)", "O4": "1 P at 1.51 Å, 1 Mg at 2.07 Å and 1 Ca at 2.67 Å", "O5": "1 P at 1.54 Å, 2 Mg at 2.14 and 2.19 Å and 1 Ca at 2.68 Å"}, "shortest_distances_of_other_pairs_Å": {"Mg–Mg": 3.34, "Ca–Ca": 3.63, "Ca–Mg": 3.66}, "lowest_mixture_of_other_formulas": [{"formula": "Ca2P2O7", "space_group": "P4_1", "share_of_atoms": 0.5, "formation_energy_eV_per_atom": -3.003}, {"formula": "Mg2P2O7", "space_group": "P2_1/c", "share_of_atoms": 0.5, "formation_energy_eV_per_atom": -2.772, "structure_is_from": "the Materials Project"}], "energy_above_that_mixture_meV_per_atom": 0}, "structure": {"cell": {"a": 6.437, "b": 6.531, "c": 6.622, "alpha": 66.14, "beta": 87.03, "gamma": 82.52}, "sites": [["Ca", "2i", 0.14, 0.2313, 0.3203], ["Mg", "2i", 0.3512, 0.4017, 0.7251], ["P", "2i", 0.142, 0.7307, 0.2493], ["P", "2i", 0.3709, 0.8615, 0.8276], ["O", "2i", 0.029, 0.3949, 0.7828], ["O", "2i", 0.066, 0.8838, 0.3631], ["O", "2i", 0.2195, 0.8947, 0.0169], ["O", "2i", 0.2716, 0.7066, 0.7534], ["O", "2i", 0.3283, 0.5542, 0.3646], ["O", "2i", 0.3743, 0.1023, 0.6575], ["O", "2i", 0.4158, 0.244, 0.063]], "relaxed_in": "r²SCAN", "before_relaxation": {"source": "a guess, made by putting other elements into another crystal's structure, and relaxing or resizing it with learned potentials", "space_group": "P-1", "cell": {"a": 6.446, "b": 6.534, "c": 6.599, "alpha": 66.28, "beta": 87.16, "gamma": 82.62}, "sites": [["Ca", "2i", 0.1402, 0.2304, 0.3208], ["Mg", "2i", 0.3509, 0.401, 0.7249], ["P", "2i", 0.142, 0.7311, 0.2478], ["P", "2i", 0.3718, 0.8628, 0.8258], ["O", "2i", 0.0288, 0.3953, 0.7839], ["O", "2i", 0.0665, 0.8842, 0.3621], ["O", "2i", 0.2177, 0.8948, 0.0141], ["O", "2i", 0.276, 0.7059, 0.7509], ["O", "2i", 0.3284, 0.5556, 0.3631], ["O", "2i", 0.3731, 0.1033, 0.6547], ["O", "2i", 0.4152, 0.2389, 0.0632]]}}, "notes_on_the_results": {"notes": ["Through its 7 O, Ca shares edges with 1 Ca, 2 Mg and 1 P, and corners with 2 Mg and 5 P. Through its 6 O, Mg shares edges with 2 Ca and 1 Mg, and corners with 2 Ca and 6 P. Through its 4 O, P1 shares an edge with 1 Ca, and corners with 2 Ca, 3 Mg and 1 P (P–O–P 135°). Through its 4 O, P2 shares corners with 3 Ca, 3 Mg and 1 P (P–O–P 135°).", "The relaxed crystal is itself among the listed phases, one built by analogy with a form of CaCdP₂O₇.", "No moments survive from a start with parallel spins.", "The band gap is direct, at Γ."]}, "run_times": {"relaxation_and_ground_state": ["The learned potential PET-MAD, first guess at the structure, which DFT may not use (22 atoms): 16 s on 4 vCPUs (AMD EPYC).", "r²SCAN single point, 2 runs (22 atoms): 8 s (48 k-points, spin-polarised) and 17 s (180 k-points) on 16 vCPUs (AMD EPYC).", "r²SCAN relaxation (22 atoms, 48 k-points, 7 steps): 12 s on 16 vCPUs (AMD EPYC).", "r²SCAN single point with band energies, 2 runs (22 atoms, 48 k-points): 8 s (bands at 14 k-points) and 17 s (bands at 154 k-points) on 16 vCPUs (AMD EPYC).", "Together these used 18 vCPU-minutes."]}}